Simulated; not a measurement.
{"material": "amorphous Al₁O₁.₂₉N₀.₁₄ on monolayer MoS₂", "family": "amorphous insulators on monolayer channels", "design": {"channel": "MoS2", "host": "Al", "guest": null, "share": 0.1, "nitrogen": 0.1}, "what": "one periodic stack of amorphous Al₁O₁.₂₉N₀.₁₄ and monolayer MoS₂, with two interfaces", "formula": "Al57Mo12H8N9O76S24", "method": "A stack is periodic, with one perfect trigonal prismatic sheet of 12 formula units between the two faces of a film of the insulator. The film was melted and quenched alone by the learned potential PET-MAD, with every mass set to 25 u, and four hydrogens on each face, which extra anions balance (two H₂O in an oxide). Restraints kept it within 21 Å, the anions apart, and each hydrogen on an anion near its face. That potential, with D3's dispersion, laid the sheet on the film and set the stack's height. Then r²SCAN+rVV10 relaxed its atoms for up to about eight steps at Γ, and r²SCAN at one other k-point lined up the sheet and the film's middle by the potentials at their atoms. The insulator's edges are medians over 6 cells of the glass alone, which PET-MAD quenched and r²SCAN relaxed. They are from PBE0 with 1/ε∞ of exact exchange, in one snapshot of PET-MAD's zero-point and 300 K vibrations. The sheet is cut from the 2H crystal, as r²SCAN+rVV10 relaxes that. Its edges are the free sheet's in HSE06, each moved as spin–orbit coupling moves r²SCAN's. The code is our DFT code, but for the crystal, the spin–orbit shifts and the glass's ε∞, which are VASP's.", "check_against_measurements": {"summary": "This method failed its check, against 20 barriers for holes by photoemission on MoS₂ and WS₂ of one or more layers. A change of insulator was 1.31 eV off (root mean square), where 0.5 was allowed and predicting no change gives 1.28. The values were 1.0 eV off, and the worst, one each of TiO₂ and ZnO, 2.5 eV. Three changes of channel on silica were 0.95 eV off, against 0.57. Six conduction edges by internal photoemission were from 0.4 eV too low to 1.4 eV too high. These figures are from before hydrogen was tethered to the anions in the melt. The channel's gap, which the barrier for electrons subtracts, is unchecked, as are the density, the permittivity and the bonds.", "properties": {}}, "caveats": ["The barriers rest on the dipoles of the film's faces, which the potential and the assumed amount of hydrogen set, and the standard errors leave that out. The potential feels no long-range field, and nothing keeps a film unpolarised. So a stack's barriers are for the film's middle, between faces whose own can differ by 2 eV. An insulator that is grown on a sheet may meet it quite differently, and its screening of the sheet's gap isn't included.", "A stack has a gap if r²SCAN gives it over 0.3 eV at its one k-point. The others are averaged in, and the mean is unsound if they are the majority.", "By our own rule, a cell is partly crystallised if its cations' strongest Bragg peak is over half a perfect crystal's. Glassy ones have 0.15 to 0.4 of it, and some lie between.", "The hybrid's gaps of these glasses can miss those of real films by about 2 eV either way. Silica's is 9.9 eV against a measured 8.9 (Afanas'ev and Stesmans, 2000).", "The quick quench leaves defects in some films, such as molecules of water, or silicon with under four anions."], "against_photoemission": "This very pair wasn't compared. In the check's Al₂O₃ on monolayer MoS₂, the insulator's conduction edge over the channel's valence edge is 0.31 eV above one group's measured value, and the barrier for holes is 0.61 eV below one group's measured value. In the check's Al₂O₃ on multilayer MoS₂, the barrier for holes is within 0.1 eV of the median of 2 series of measurements (whose values span 0.0 eV). Nitrogen moves the valence edge, and this design may miss by another amount.", "this_stack": {"electron_barrier_ev": 1.756, "hole_barrier_ev": 2.636, "r2scan_gap_at_one_k_point_ev": 1.822}, "mean_of_all_stacks": {"electron_barrier_ev": 2.194, "hole_barrier_ev": 2.197, "percent_with_a_gap": 100.0}, "partly_crystallised": false, "strongest_bragg_peak_of_the_cations": 0.19, "closest_pair_across_without_hydrogen": {"atoms": "S–O", "angstrom": 2.7}, "hydrogens_on_no_anion": 0, "oxygens_with_two_or_more_hydrogens": 0, "quench_ps": 14.7, "structure_from_learned_potential": {"lattice_angstrom": [[11.0, 0.0, 0.0], [-5.5, 9.526, 0.0], [0.0, 0.0, 25.799]], "sites_fractional": [["Mo", 0.183, 0.6697, 0.058], ["S", 0.8491, 0.3364, 0.9977], ["S", 0.8495, 0.3354, 0.1184], ["Mo", 0.3513, 0.0022, 0.0568], ["S", 0.0165, 0.6681, 0.9977], ["S", 0.0169, 0.6707, 0.1186], ["Mo", 0.183, 0.1691, 0.0578], ["S", 0.8481, 0.8349, 0.9973], ["S", 0.848, 0.8353, 0.117], ["Mo", 0.349, 0.503, 0.0583], ["S", 0.0161, 0.1699, 0.9974], ["S", 0.0154, 0.1709, 0.1171], ["Mo", 0.5155, 0.8366, 0.0584], ["S", 0.1837, 0.5036, 0.9976], ["S", 0.1817, 0.5029, 0.1182], ["Mo", 0.5163, 0.3352, 0.0583], ["S", 0.1834, 0.0028, 0.9969], ["S", 0.1865, 0.0026, 0.1163], ["Mo", 0.6817, 0.6685, 0.0579], ["S", 0.3495, 0.3362, 0.9983], ["S", 0.3487, 0.3354, 0.1185], ["Mo", 0.8482, 0.0026, 0.0575], ["S", 0.5152, 0.6706, 0.9985], ["S", 0.5163, 0.6701, 0.1186], ["Mo", 0.6832, 0.1695, 0.0578], ["S", 0.3495, 0.8343, 0.9974], ["S", 0.349, 0.8369, 0.1182], ["Mo", 0.8511, 0.5024, 0.0587], ["S", 0.5177, 0.1707, 0.9973], ["S", 0.5163, 0.1684, 0.1179], ["Mo", 0.0165, 0.8351, 0.0573], ["S", 0.6854, 0.5021, 0.9993], ["S", 0.6832, 0.5028, 0.1187], ["Mo", 0.0156, 0.3372, 0.0575], ["S", 0.6812, 0.0021, 0.9976], ["S", 0.6835, 0.0036, 0.1183], ["Al", 0.1061, 0.5112, 0.5984], ["N", 0.9869, 0.6677, 0.3386], ["N", 0.7154, 0.1352, 0.4604], ["O", 0.275, 0.8313, 0.5067], ["O", 0.3025, 0.2117, 0.4193], ["Al", 0.2729, 0.0926, 0.6288], ["O", 0.793, 0.0516, 0.6455], ["O", 0.9054, 0.6941, 0.5361], ["Al", 0.1575, 0.8621, 0.6696], ["O", 0.8963, 0.223, 0.7317], ["Al", 0.6253, 0.5211, 0.4818], ["Al", 0.8738, 0.8049, 0.4861], ["O", 0.893, 0.5519, 0.7888], ["O", 0.947, 0.9524, 0.5322], ["Al", 0.1183, 0.0653, 0.3266], ["O", 0.7843, 0.0728, 0.3621], ["N", 0.7405, 0.2408, 0.8138], ["Al", 0.7581, 0.68, 0.5773], ["O", 0.167, 0.2566, 0.489], ["O", 0.8514, 0.6947, 0.2341], ["O", 0.1072, 0.5772, 0.7182], ["O", 0.6846, 0.9226, 0.5544], ["N", 0.2197, 0.0411, 0.695], ["O", 0.974, 0.3774, 0.6389], ["Al", 0.9929, 0.0808, 0.2441], ["O", 0.5514, 0.8663, 0.2856], ["Al", 0.7243, 0.4885, 0.6709], ["Al", 0.8235, 0.2186, 0.4023], ["O", 0.4539, 0.194, 0.6071], ["O", 0.0469, 0.847, 0.447], ["O", 0.2475, 0.3882, 0.3739], ["O", 0.6367, 0.9657, 0.749], ["O", 0.3632, 0.0064, 0.4301], ["O", 0.4827, 0.6666, 0.3669], ["Al", 0.8469, 0.9712, 0.5882], ["O", 0.8622, 0.9264, 0.7266], ["O", 0.4511, 0.5135, 0.7283], ["O", 0.1968, 0.9101, 0.6037], ["Al", 0.289, 0.4719, 0.7559], ["O", 0.9272, 0.3842, 0.5141], ["O", 0.0043, 0.3014, 0.4229], ["Al", 0.8253, 0.6125, 0.2918], ["Al", 0.1388, 0.2465, 0.4184], ["N", 0.7038, 0.6305, 0.6957], ["O", 0.5283, 0.5235, 0.4267], ["Al", 0.5402, 0.8009, 0.7823], ["Al", 0.357, 0.7327, 0.4879], ["O", 0.2206, 0.6275, 0.8604], ["Al", 0.0624, 0.4533, 0.4629], ["O", 0.1858, 0.8164, 0.787], ["O", 0.4776, 0.886, 0.8255], ["Al", 0.6524, 0.6558, 0.378], ["Al", 0.0324, 0.3903, 0.7091], ["N", 0.337, 0.5535, 0.2747], ["O", 0.456, 0.7172, 0.6626], ["Al", 0.8591, 0.2114, 0.609], ["Al", 0.3754, 0.5321, 0.4096], ["Al", 0.5265, 0.7928, 0.594], ["Al", 0.8534, 0.9702, 0.3882], ["Al", 0.6967, 0.9599, 0.4867], ["O", 0.5154, 0.8737, 0.4648], ["O", 0.0381, 0.0852, 0.3831], ["Al", 0.0889, 0.1241, 0.5404], ["O", 0.9562, 0.1579, 0.5708], ["O", 0.151, 0.8344, 0.2486], ["O", 0.1951, 0.3928, 0.6928], ["Al", 0.9992, 0.8543, 0.2309], ["Al", 0.295, 0.7602, 0.8167], ["O", 0.2103, 0.4335, 0.5813], ["Al", 0.3651, 0.1192, 0.3813], ["Al", 0.3279, 0.242, 0.4869], ["Al", 0.5193, 0.0391, 0.4608], ["O", 0.8743, 0.0697, 0.8199], ["O", 0.2144, 0.6721, 0.63], ["Al", 0.7332, 0.272, 0.5097], ["Al", 0.0363, 0.6672, 0.7544], ["Al", 0.7343, 0.3969, 0.7814], ["O", 0.285, 0.7588, 0.3346], ["O", 0.0078, 0.5804, 0.448], ["O", 0.5193, 0.2238, 0.3518], ["O", 0.7955, 0.6686, 0.426], ["Al", 0.526, 0.5987, 0.6642], ["Al", 0.2986, 0.7012, 0.6922], ["O", 0.4474, 0.9133, 0.5904], ["O", 0.805, 0.9151, 0.4512], ["O", 0.8669, 0.8354, 0.6207], ["O", 0.3283, 0.4514, 0.8244], ["Al", 0.9284, 0.5561, 0.5138], ["O", 0.5207, 0.5104, 0.9069], ["O", 0.5968, 0.6856, 0.805], ["Al", 0.2466, 0.7923, 0.5762], ["O", 0.091, 0.6151, 0.5509], ["O", 0.6924, 0.4903, 0.6039], ["Al", 0.6186, 0.5801, 0.7568], ["Al", 0.5272, 0.0956, 0.5786], ["O", 0.7949, 0.4363, 0.2855], ["O", 0.0131, 0.3208, 0.8701], ["Al", 0.8656, 0.8025, 0.6882], ["Al", 0.3344, 0.4959, 0.5281], ["Al", 0.7211, 0.959, 0.3033], ["Al", 0.9426, 0.4735, 0.3263], ["O", 0.7552, 0.8294, 0.3467], ["Al", 0.1746, 0.4596, 0.8466], ["O", 0.7167, 0.37, 0.7134], ["O", 0.6919, 0.6856, 0.5131], ["Al", 0.5066, 0.5146, 0.8423], ["O", 0.7144, 0.2095, 0.5785], ["O", 0.4253, 0.4219, 0.635], ["Al", 0.4169, 0.7283, 0.316], ["Al", 0.3032, 0.9888, 0.7447], ["O", 0.3041, 0.8607, 0.7001], ["O", 0.4044, 0.6796, 0.5456], ["O", 0.6732, 0.5393, 0.3345], ["Al", 0.2415, 0.345, 0.6334], ["O", 0.1932, 0.1837, 0.6014], ["Al", 0.9613, 0.6854, 0.409], ["N", 0.1595, 0.2187, 0.2814], ["Al", 0.1913, 0.3915, 0.309], ["O", 0.052, 0.4165, 0.3095], ["Al", 0.9188, 0.2398, 0.804], ["O", 0.1024, 0.3962, 0.7823], ["O", 0.6071, 0.4554, 0.8027], ["O", 0.231, 0.0741, 0.5149], ["Al", 0.8015, 0.0403, 0.7142], ["O", 0.5229, 0.1444, 0.5133], ["O", 0.2278, 0.9958, 0.3406], ["O", 0.8105, 0.3602, 0.3749], ["O", 0.3549, 0.6773, 0.7609], ["O", 0.8359, 0.065, 0.2567], ["O", 0.9938, 0.7446, 0.6988], ["O", 0.9906, 0.9412, 0.2884], ["O", 0.6061, 0.6824, 0.6045], ["N", 0.4496, 0.4049, 0.5228], ["O", 0.4536, 0.0959, 0.7769], ["O", 0.7274, 0.4335, 0.4967], ["N", 0.2679, 0.5452, 0.4649], ["Al", 0.5835, 0.0622, 0.7936], ["O", 0.0328, 0.0004, 0.1945], ["Al", 0.5082, 0.3731, 0.5869], ["Al", 0.6716, 0.3705, 0.3384], ["Al", 0.2142, 0.935, 0.4758], ["Al", 0.1687, 0.8106, 0.3185], ["H", 0.2415, 0.2375, 0.2576], ["H", 0.2961, 0.5664, 0.241], ["H", 0.2279, 0.8584, 0.2251], ["H", 0.4214, 0.546, 0.263], ["H", 0.7342, 0.2526, 0.8529], ["H", 0.8996, 0.0115, 0.7999], ["H", 0.6049, 0.5243, 0.9235], ["H", 0.9913, 0.2607, 0.8999]]}, "structure_after_r2scan": {"lattice_angstrom": [[11.0, 0.0, 0.0], [-5.5, 9.526, 0.0], [0.0, 0.0, 25.799]], "sites_fractional": [["Mo", 0.1937, 0.6715, 0.0553], ["S", 0.86, 0.3384, 0.9951], ["S", 0.8605, 0.3374, 0.1165], ["Mo", 0.3609, 0.0044, 0.0543], ["S", 0.0266, 0.6706, 0.995], ["S", 0.0279, 0.6725, 0.1164], ["Mo", 0.1931, 0.1706, 0.0557], ["S", 0.8592, 0.8373, 0.9946], ["S", 0.8583, 0.8365, 0.115], ["Mo", 0.3601, 0.5043, 0.0558], ["S", 0.0265, 0.1711, 0.9949], ["S", 0.0262, 0.1722, 0.1155], ["Mo", 0.5269, 0.8382, 0.056], ["S", 0.1942, 0.5046, 0.9948], ["S", 0.1931, 0.5047, 0.116], ["Mo", 0.5262, 0.3371, 0.0557], ["S", 0.1931, 0.0046, 0.9944], ["S", 0.196, 0.004, 0.1148], ["Mo", 0.6926, 0.6708, 0.0553], ["S", 0.3589, 0.3368, 0.9956], ["S", 0.3595, 0.3371, 0.1165], ["Mo", 0.8595, 0.0041, 0.0554], ["S", 0.5258, 0.6724, 0.9956], ["S", 0.5268, 0.6712, 0.1165], ["Mo", 0.6938, 0.1714, 0.0556], ["S", 0.3607, 0.8369, 0.9946], ["S", 0.3596, 0.8386, 0.116], ["Mo", 0.8612, 0.5047, 0.0563], ["S", 0.5281, 0.1723, 0.9946], ["S", 0.5261, 0.17, 0.1159], ["Mo", 0.0266, 0.8378, 0.0551], ["S", 0.6954, 0.5038, 0.9964], ["S", 0.6931, 0.5044, 0.1164], ["Mo", 0.0266, 0.3384, 0.0552], ["S", 0.6928, 0.0044, 0.995], ["S", 0.6939, 0.0049, 0.1164], ["Al", 0.1032, 0.5115, 0.5994], ["N", 0.9843, 0.668, 0.3392], ["N", 0.7128, 0.1341, 0.4609], ["O", 0.272, 0.8312, 0.5074], ["O", 0.3001, 0.2125, 0.4197], ["Al", 0.2688, 0.0915, 0.63], ["O", 0.7882, 0.0507, 0.6459], ["O", 0.9015, 0.6929, 0.5367], ["Al", 0.1563, 0.8597, 0.67], ["O", 0.8938, 0.2212, 0.7325], ["Al", 0.6229, 0.5209, 0.482], ["Al", 0.871, 0.8044, 0.4865], ["O", 0.8881, 0.5491, 0.7886], ["O", 0.9428, 0.9523, 0.5325], ["Al", 0.117, 0.0671, 0.3267], ["O", 0.7833, 0.073, 0.3621], ["N", 0.7378, 0.2383, 0.8147], ["Al", 0.7541, 0.6793, 0.5776], ["O", 0.1631, 0.2555, 0.4894], ["O", 0.8518, 0.6951, 0.2345], ["O", 0.1047, 0.5764, 0.7194], ["O", 0.6812, 0.9219, 0.5546], ["N", 0.2146, 0.0373, 0.6957], ["O", 0.9711, 0.3774, 0.6399], ["Al", 0.9923, 0.0804, 0.2434], ["O", 0.5491, 0.8684, 0.2867], ["Al", 0.7192, 0.4856, 0.6715], ["Al", 0.8209, 0.2177, 0.4027], ["O", 0.4495, 0.1931, 0.6076], ["O", 0.044, 0.8469, 0.4476], ["O", 0.2446, 0.3885, 0.3742], ["O", 0.6346, 0.9647, 0.7504], ["O", 0.3604, 0.0064, 0.4308], ["O", 0.4809, 0.6674, 0.3678], ["Al", 0.8434, 0.9709, 0.5887], ["O", 0.8587, 0.9253, 0.7269], ["O", 0.4487, 0.5139, 0.7288], ["O", 0.1949, 0.9098, 0.6043], ["Al", 0.2866, 0.4706, 0.7567], ["O", 0.9236, 0.3836, 0.5142], ["O", 0.0018, 0.3012, 0.4233], ["Al", 0.8231, 0.6137, 0.2924], ["Al", 0.136, 0.2464, 0.4187], ["N", 0.7009, 0.6294, 0.6959], ["O", 0.5261, 0.5232, 0.427], ["Al", 0.5362, 0.7991, 0.7833], ["Al", 0.3534, 0.7325, 0.4882], ["O", 0.215, 0.6246, 0.8606], ["Al", 0.0602, 0.4529, 0.4634], ["O", 0.181, 0.815, 0.7878], ["O", 0.4736, 0.8844, 0.8264], ["Al", 0.6495, 0.6561, 0.3785], ["Al", 0.0296, 0.3895, 0.7102], ["N", 0.3359, 0.5566, 0.2755], ["O", 0.4522, 0.7166, 0.6633], ["Al", 0.8559, 0.2115, 0.6098], ["Al", 0.3731, 0.5315, 0.41], ["Al", 0.5237, 0.7933, 0.5945], ["Al", 0.8514, 0.9694, 0.3881], ["Al", 0.6941, 0.959, 0.4869], ["O", 0.5122, 0.8728, 0.4653], ["O", 0.0358, 0.0853, 0.3832], ["Al", 0.0856, 0.1233, 0.541], ["O", 0.9536, 0.1578, 0.572], ["O", 0.1508, 0.8344, 0.2499], ["O", 0.1926, 0.3936, 0.6932], ["Al", 0.9996, 0.8547, 0.2314], ["Al", 0.2904, 0.7589, 0.8176], ["O", 0.2076, 0.4343, 0.5821], ["Al", 0.363, 0.1197, 0.382], ["Al", 0.3245, 0.2416, 0.4874], ["Al", 0.5166, 0.0384, 0.4614], ["O", 0.8827, 0.0714, 0.8215], ["O", 0.2103, 0.673, 0.6313], ["Al", 0.7299, 0.2712, 0.5101], ["Al", 0.0324, 0.6657, 0.7549], ["Al", 0.7294, 0.3938, 0.7819], ["O", 0.2834, 0.7609, 0.3369], ["O", 0.0057, 0.5805, 0.4486], ["O", 0.5176, 0.2249, 0.3525], ["O", 0.7929, 0.6684, 0.4264], ["Al", 0.5223, 0.5982, 0.6645], ["Al", 0.2959, 0.701, 0.6933], ["O", 0.4451, 0.9135, 0.5912], ["O", 0.8015, 0.9139, 0.4511], ["O", 0.8625, 0.8347, 0.6211], ["O", 0.3249, 0.4492, 0.8256], ["Al", 0.9252, 0.5555, 0.5145], ["O", 0.5259, 0.5083, 0.907], ["O", 0.5931, 0.6838, 0.8058], ["Al", 0.245, 0.7923, 0.5769], ["O", 0.0878, 0.6147, 0.5517], ["O", 0.6885, 0.489, 0.6046], ["Al", 0.6158, 0.5791, 0.7573], ["Al", 0.5243, 0.0958, 0.5794], ["O", 0.7935, 0.4378, 0.2865], ["O", 0.0099, 0.3181, 0.8712], ["Al", 0.864, 0.8021, 0.6885], ["Al", 0.3322, 0.497, 0.529], ["Al", 0.7198, 0.9597, 0.3031], ["Al", 0.9405, 0.474, 0.327], ["O", 0.7528, 0.8288, 0.3466], ["Al", 0.1709, 0.4567, 0.8475], ["O", 0.7095, 0.3657, 0.7138], ["O", 0.6888, 0.6849, 0.5134], ["Al", 0.5036, 0.5119, 0.8428], ["O", 0.7117, 0.2101, 0.5792], ["O", 0.4218, 0.4214, 0.6355], ["Al", 0.415, 0.7305, 0.3174], ["Al", 0.2981, 0.9878, 0.7458], ["O", 0.3034, 0.861, 0.7015], ["O", 0.3996, 0.6802, 0.5466], ["O", 0.6703, 0.5397, 0.3348], ["Al", 0.238, 0.3446, 0.6338], ["O", 0.19, 0.1831, 0.6022], ["Al", 0.9587, 0.6851, 0.4098], ["N", 0.1585, 0.2201, 0.2812], ["Al", 0.1899, 0.3929, 0.3091], ["O", 0.0518, 0.4199, 0.3098], ["Al", 0.9167, 0.2377, 0.8049], ["O", 0.0993, 0.394, 0.783], ["O", 0.6026, 0.4525, 0.8027], ["O", 0.2269, 0.0738, 0.5153], ["Al", 0.7977, 0.039, 0.7144], ["O", 0.5205, 0.1439, 0.5138], ["O", 0.2259, 0.997, 0.3411], ["O", 0.8082, 0.3601, 0.3756], ["O", 0.3515, 0.6763, 0.762], ["O", 0.8352, 0.064, 0.2564], ["O", 0.9912, 0.7428, 0.6988], ["O", 0.9898, 0.9421, 0.2885], ["O", 0.6018, 0.6815, 0.6048], ["N", 0.4457, 0.4049, 0.5235], ["O", 0.4491, 0.0941, 0.7779], ["O", 0.7239, 0.4327, 0.4969], ["N", 0.2654, 0.5451, 0.4653], ["Al", 0.5789, 0.0605, 0.7945], ["O", 0.0342, 0.9998, 0.1943], ["Al", 0.504, 0.3718, 0.5874], ["Al", 0.67, 0.3717, 0.3392], ["Al", 0.2114, 0.9349, 0.4765], ["Al", 0.1667, 0.8116, 0.32], ["H", 0.2412, 0.2394, 0.2577], ["H", 0.2948, 0.57, 0.242], ["H", 0.2322, 0.8663, 0.2281], ["H", 0.421, 0.55, 0.2638], ["H", 0.7314, 0.2509, 0.8538], ["H", 0.8994, 0.0098, 0.7998], ["H", 0.6127, 0.5211, 0.9207], ["H", 0.9907, 0.2525, 0.899]]}, "definitions": "The barrier for holes is the channel's valence edge less the insulator's, and that for electrons is the insulator's conduction edge less the channel's. By our own rule, the glass's valence edge passes over one filled level for every 20 anions, which in oxides usually puts it 0.2 to 0.7 eV under the highest, and with nitrogen can put it further. Its conduction edge passes over up to as many empty levels that are spread over fewer than ten atoms.", "run_times": ["r²SCAN and HSE06 on the channel in our DFT code, 2 runs (3 to 12 atoms): 8 to 30 s each on 16 vCPUs (AMD EPYC, Intel Xeon).", "melt, quench and vibrations of the glass with PET-MAD, 6 runs (124 atoms): 1,336 to 3,092 s each on 4 vCPUs (AMD EPYC, Intel Xeon).", "r²SCAN relaxation of the glass in our DFT code, 6 runs (124 atoms): 96 to 401 s each on 16 vCPUs (AMD EPYC, Intel Xeon).", "levels of the glass in our DFT code, once with HSE06 and twice with dielectric-dependent PBE0, 6 runs (124 atoms): 102 to 258 s each on 16 vCPUs (AMD EPYC, Intel Xeon).", "melt and quench of the film with PET-MAD, 16 runs (150 atoms): 2,369 to 3,642 s each on 4 vCPUs (AMD EPYC).", "relaxation of the sheet on the film with PET-MAD and D3, 16 runs (186 atoms): 298 to 950 s each on 4 vCPUs (AMD EPYC, Intel Xeon).", "r²SCAN+rVV10 relaxation of the stack in our DFT code, 16 runs (186 atoms): 62 to 289 s each on 16 vCPUs (AMD EPYC, Intel Xeon)."]}